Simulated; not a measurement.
{"property": "adsorption energy", "adsorbate": "Al(NMe2)3", "adsorbate_name": "tris(dimethylamido)aluminium", "adsorbate_formula": "C6H18AlN3", "surface": "α-quartz SiO₂(0001) with 9.7 geminal silanols per nm²", "series": ["Adsorption of compounds of Al on α-quartz SiO₂(0001) with 9.7 geminal silanols per nm², changing the ligands", "Adsorption of Al(NMe2)3 on hydroxylated SiO₂, changing its form and face"], "definition": "The energy of the slab with one adsorbate, less those of the relaxed clean slab and the free adsorbate, so that a negative one means binding. It has no zero-point, thermal or spin–orbit term.", "method": "Plane-wave PAW DFT, with a dipole correction and Gaussian smearing of 0.01 eV, extrapolated to none. r²SCAN+rVV10 relaxed the slabs at a cutoff of 570 eV with the Γ point. rev-vdW-DF2, RPBE-D3, HSE06-D3 and ωB97M-V are self-consistent single points on those structures, at 510 eV (570 for ωB97M-V). D3 is the dftd3 library's, with zero damping for RPBE and Becke–Johnson damping for HSE06. The free adsorbate is in a box, at Γ, relaxed from a conformer that the learned potential OrbMol chose. The DFT code's cutoffs are the middle of a smooth edge, and its single points have its search for lower electronic states. The slab's runs have no spin, and that with the adsorbate was tested for a magnetic state.", "slab": "The slab was cut from the bulk crystal, with five planes of Si. Its lowest layers are held at the bulk's places, and their cut bonds are capped with OH. Its top was annealed with the learned potential PET-MAD-S 1.6, and r²SCAN+rVV10 then chose among several forms. Its cell has 35 Si, 84 O and 28 H, and one adsorbate on one side, which is 0.70 per nm².", "search": "The learned potential PET-MAD with D3 and another learned potential proposed poses from 240 starts and 48 further moves. DFT took a few steps in 17 trials, and went on to relax 11. The search was for the whole molecule, and didn't look for its reactions, whose products may lie much lower. Starts were put in contact, so a barrier may lie between the gas and a structure here.", "known_errors": "Against 14 measured energies of small molecules on hydroxylated silica, r²SCAN+rVV10 failed our check. It missed them by 0.51 eV on average (95% of their mean), mostly binding too strongly, and changes between like cases by 0.30 eV (326%). The other methods' errors in the energies were 83% in rev-vdW-DF2, 78% in RPBE-D3, 101% in HSE06-D3 and 93% in ωB97M-V. All but one of those cases set a powder against the best site of a small patch of glass, which has deep hollows and strained Si. They leave out additions across a Si–O bond, by a rule made after the first results. On quartz, the one crystal, r²SCAN+rVV10's error was 5%. None of those adsorbates had Al. In 76 adsorptions of molecules on silicon and, less often, its oxide and nitride, mostly weak ones, the mean differences from our values corrected to CCSD(T) were 8% (0.05 eV) for r²SCAN+rVV10, 10% for rev-vdW-DF2, 12% for ωB97M-V, 15% for RPBE-D3 and 17% for HSE06-D3. In 70 random cases, two searches that were at least as thorough as this one differed by over 0.05 eV in five (by up to 1.2 eV, or about 50%), and in a sixth only one of them found a minimum with the molecule whole. So a lower structure is missed in a few per cent or more. In 25 cases, 1.3 to 2 times the area moved the energy by 0.02 eV on average (1%), and 0.19 at most. In 27 cases on nine crystalline faces, a slab half as thick again moved it by 0.01 eV on average (1%) and 0.08 at most, but on rutile TiO₂(110) the thickness moved it by up to 0.3 eV (12%).", "notes": ["The energies count from a single molecule, but its vapour can be largely dimers or larger clusters, from which it would bind less strongly."], "adsorption_energy_eV": {"r²SCAN+rVV10": -0.39, "rev-vdW-DF2": -0.31, "RPBE-D3": -0.36, "HSE06-D3": -0.4, "ωB97M-V": -0.4}, "agreement": "The 5 functionals agree on the sign. They span 0.09 eV, or 23% of r²SCAN+rVV10's value.", "lower_product_from_another_start": {"about": "So in r²SCAN+rVV10 the whole adsorbate is at best metastable. The barrier to this wasn't calculated and may be high, and other products may lie lower.", "binding": "It has become C6H20AlN3 (with H2 from the slab, bonded to the surface's O). Within the slab 3 O–H bonds opened and 1 O–H bond formed.", "energy_from_the_same_zero_eV": {"r²SCAN+rVV10": -2.54, "rev-vdW-DF2": -2.3, "RPBE-D3": -2.27, "HSE06-D3": -2.45, "ωB97M-V": -2.43}}, "in_r²SCAN+rVV10": {"geometry": {"about": "A bond here is a distance within 0.4 Å of the sum of two covalent radii, or 0.3 Å with H.", "binding": "No atom of it is within bonding distance of the surface, and it has no ordinary hydrogen bond.", "pair_that_comes_nearest_to_a_bond_ang": {"adsorbate H to surface O": 2.54}, "height_of_its_lowest_C_over_the_outermost_O_ang": 2.4, "largest_move_in_the_slab_but_for_H_ang": {"O": 0.07}, "shortest_distance_to_its_periodic_images_ang": 6.51}, "parts_of_the_energy_eV": {"straining_the_slab": 0.01, "straining_the_adsorbate": 0.0, "joining_the_two_in_those_shapes": -0.4}, "rVV10's_term_within_the_whole_eV": -0.29, "bader_charges_e": {"net_on_the_adsorbate's_atoms": 0.01}, "dipole_of_the_free_adsorbate_debye": 0.0, "shift_of_the_vacuum_level_on_adsorption_eV": -0.06, "structure": {"about": "In Å, from the slab's nearest atom, with z along the outward normal.", "cell_ang": [[12.878, 0.0, 0.0], [-6.439, 11.153, 0.0], [0.0, 0.0, 33.0]], "adsorbate": ["Al -1.20 -0.68 4.40", "C -1.62 -2.22 6.77", "N -1.85 -1.00 6.02", "C -2.67 -0.06 6.76", "H -2.56 -2.75 6.99", "H -0.97 -2.90 6.21", "H -1.13 -2.01 7.74", "H -2.86 0.84 6.17", "H -2.20 0.24 7.71", "H -3.65 -0.50 7.01", "C -0.57 2.07 4.82", "N -0.89 0.99 3.90", "C -0.93 1.46 2.53", "H -1.33 2.87 4.78", "H 0.40 2.52 4.58", "H -0.53 1.70 5.84", "H 0.05 1.86 2.20", "H -1.21 0.64 1.86", "H -1.67 2.26 2.39", "C 0.16 -2.04 2.29", "N -0.85 -2.05 3.32", "C -1.51 -3.34 3.40", "H 0.68 -1.08 2.26", "H -0.27 -2.21 1.29", "H 0.92 -2.82 2.45", "H -2.29 -3.32 4.17", "H -0.80 -4.14 3.66", "H -1.97 -3.61 2.45"], "nearest_atoms_of_the_slab": ["H 0.00 0.00 0.00", "O -2.02 -0.41 -0.31", "H 1.28 1.93 -0.11", "O 0.95 0.21 -0.04", "O -2.77 -3.02 -0.02", "H -2.44 -1.27 -0.12", "H 2.17 -2.84 -0.08", "O -0.58 -3.02 -1.49", "H -3.73 -3.22 -0.03", "H 0.89 -4.80 0.02", "O 1.68 2.81 -0.28", "O 1.85 -4.61 0.01", "O -3.68 1.75 0.01", "O 2.58 -1.97 -0.26", "H -3.35 3.52 -0.10", "Si -1.83 -3.92 -1.01", "O -1.10 -5.17 -0.28", "Si -2.76 0.86 -1.01", "Si 1.86 -0.73 -1.01", "H -0.94 4.75 0.01", "O -1.50 1.77 -1.48", "H -1.51 -6.04 -0.10", "O -2.94 4.39 -0.28", "O 0.01 4.95 0.01", "H -4.63 1.55 0.00"]}}, "orbital_levels_from_the_vacuum_eV": {"about": "A thin slab's edges differ from a thick crystal's, and may be those of either face. An empty level within 1.2 eV of the vacuum is left out.", "r²SCAN+rVV10": {"clean_slab_over_the_whole_zone": {"highest_filled": -8.37, "lowest_empty": -1.91}, "free_adsorbate": {"highest_filled": -4.85}, "with_the_adsorbate_on_the_mesh": {"highest_filled": -4.88, "lowest_empty": -1.85, "shares_of_those_on_the_adsorbate": [1.0, 0.02]}}, "HSE06": {"clean_slab_over_the_whole_zone": {"highest_filled": -9.29, "lowest_empty": -1.64}, "free_adsorbate": {"highest_filled": -5.53}, "with_the_adsorbate_on_the_mesh": {"highest_filled": -5.54, "lowest_empty": -1.6, "shares_of_those_on_the_adsorbate": [1.0, 0.03]}}}, "runs_below": "They are those on the slab with its adsorbate, and any that ran out of memory. The references' had like inputs, and are left out with their warnings. The first steps were stopped after six on purpose, which the DFT code can call a failure.", "run_times": ["run in the DFT code that needed more memory, 6 runs: 45 to 405 s each on 8 vCPUs (AMD EPYC, Intel Xeon).", "relaxations with a learned potential, and not DFT (175 atoms): 69 s on one shared H100.", "search for poses with the learned potential PET-MAD-S 1.6.0 and D3 (175 atoms): 2,365 s on 16 vCPUs (AMD EPYC).", "r²SCAN+rVV10 first steps from several poses in the DFT code, 5 runs (175 atoms): 195 to 1,278 s each on 8 vCPUs (AMD EPYC, Intel Xeon).", "r²SCAN+rVV10 relaxation, 11 runs (175 atoms): 33 to 1,564 s each on 8 vCPUs (AMD EPYC, Intel Xeon).", "r²SCAN+rVV10 single point, 3 runs (175 atoms): 98 to 264 s each on 16 vCPUs (AMD EPYC, Intel Xeon).", "rev-vdW-DF2 and RPBE single points, 2 runs (175 atoms): 40 to 48 s each on 8 vCPUs (AMD EPYC).", "HSE06 single point, 2 runs (175 atoms): 349 to 492 s each on 8 vCPUs (AMD EPYC).", "ωB97M-V single point, 2 runs (175 atoms): 756 to 1,465 s each on 16 vCPUs (Intel Xeon)."]}